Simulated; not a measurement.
{"formula": "LuSn2", "space_group": "Cmcm", "property": "optical response and colour of a metal", "method": {"name": "r²SCAN", "program": "dft", "known_error": "In our tests on 21 metals, its reflectance near 633 nm missed the measured one by 4 percentage points in the median, but by 19 to 28 in copper, TiN and AuAl₂, and in an earlier test by 38 in VN."}, "notes": ["The spectrum is that of independent particles, without local fields or spin–orbit coupling. The free electrons' damping isn't calculated, but taken as 0.1 eV. The transitions between bands are smeared by 0.1 eV, and their lifetimes, which would smooth peaks and dips, are left out.", "A reflectance is a flat surface's at normal incidence, and the colour is that of its mirror reflection in daylight. They and ε are means over polarisations. The film is free-standing and has that mean ε, and the sunlight is AM1.5G. The sphere is far smaller than the wavelength, and a value for a range is a mean over photon energy. The dip is the lowest clear local minimum from 390 to 750 nm, and its place is only rough.", "The lowest plasmon is taken as the first energy at which ε₁ rises through zero with an ε₂ under 2, or under 5 if that zero is sharp. The strongest peak of energy loss can lie far higher. Over 8 eV ε₁ often grazes zero, so the plasmon can be many eV wide, and another zero could have counted. Its energy hasn't been tested against measurement."], "values": {"unscreened_plasma_energy_of_free_electrons_eV": 5.44, "least_unscreened_plasma_energy_over_polarisations_eV": 4.69, "polarisation_of_plasmon_and_onset": "along c", "lowest_plasmon_eV": 14.43, "interband_onset_eV": null, "reflectance_percent": {"450 nm": 54, "550 nm": 57, "633 nm": 59, "650 nm": 60}, "permittivity_at_633_nm": {"ε1": -4.6, "ε2": 21}, "dip_in_reflectance": {"wavelength_nm": 410, "reflectance_percent": 52}, "interband_ε2": {"0.5 eV": 71, "0.75 eV": 54, "1 eV": 39, "1.25 eV": 27, "1.5 eV": 26, "2 eV": 20, "3 eV": 15, "5 eV": 7.9}, "plasmonic_quality_−ε1/ε2_at_633_nm": 0.23, "colour_CIELAB": {"L*": 80, "a*": 1, "b*": 3, "C*": 3}, "sunlight_absorbed_by_an_opaque_piece_percent": 35, "daylight_through_a_10_nm_film_percent": 23, "width_of_hyperbolic_range_eV": 0.0, "absorption_of_a_small_sphere_in_water_um2_per_um3": {"400 to 700 nm": 15, "700 to 1350 nm": 4.5}, "mean_interband_ε2_from_800_to_2500_nm": 41}, "structure": {"cell": {"a": 4.326, "b": 16.143, "c": 4.295}, "sites": [["Lu", "4c", 0, 0.0992, 0.25], ["Sn", "4c", 0, 0.4365, 0.25], ["Sn", "4c", 0, 0.7495, 0.25]], "relaxed_in": "r²SCAN", "starting_structure": "a calculated one from the Materials Project"}, "ground_state": {"method": "r²SCAN", "program": "dft", "energy_above_hull_meV_per_atom": 0, "magnetic_order": "none"}, "notes_on_the_results": {"notes": ["The free electrons' plasma energy is 5.44 eV (5.3 along a, 4.7 along b and 6.3 along c). The plasmon is given for light polarised along c, where the crystal conducts best. With the transitions between bands, the lowest plasmon lies at 14.43 eV, where that polarisation's ε₁ rises through zero and ε₂, with the free electrons' part, is 0.20.", "For light polarised along c, the ε₂ of the transitions between bands is already over 1 at 0.3 eV, the lowest energy that is looked at, so no onset is given. A clear window, in which it stays under 1 just above the plasmon, is looked for only where the plasmon lies under 5 eV.", "At 633 nm, depending on the polarisation, it reflects 58% along a, 59% along b and 61% along c, a contrast of 3 points.", "The absorption of a small sphere of it in water has no strong, clear peak between 0.5 and 5 eV, but rises to 62 μm² per μm³ by 5 eV. The sphere's plasmon needs ε₁ near −3.5 and a small ε₂.", "From 1.32 eV to 1.54 eV, ε₁ is negative for one polarisation and positive for another. But to count as hyperbolic it has to be larger in size than ε₂ in both, and no such range is 0.05 eV wide. Within that stretch it comes nearest at 1.40 eV, where ε is −15 + 27i along a, 2.0 + 28i along b and −17 + 27i along c."]}, "run_times": {"this_property": ["r²SCAN single point with independent-particle optics (6 atoms, 400 k-points, 52 empty bands): 32 min on 4 vCPUs (AMD EPYC)."]}}